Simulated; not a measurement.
{"formula": "Cs2Bi2PuS6", "space_group": "C2/m", "property": "electric field gradients and quadrupole couplings", "method": {"name": "r²SCAN+rVV10", "program": "dft", "known_error": "In our tests on 74 crystals, none a known magnet or with a U, 83 quadrupole couplings lay typically 10% from the measured ones, but small ones can be far off, and in four salts with nearly degenerate d orbitals Fe's Mössbauer splittings were mostly 1.6 to 3 times too large."}, "notes": ["The gradients are for atoms at rest. Vzz is the tensor's principal value of largest size. A coupling is the size of eQVzz/h, for the isotope's tabulated quadrupole moment Q (Stone, IAEA, INDC(NDS)-0833, 2021, and for Bi arXiv:2503.19488). A site's number counts its element's sites in the structure's order. The gradients are calculated with harder PAW data than usual, which can change the gradients at elements other than Bi by about a tenth.", "Spin–orbit coupling is left out, which can move the gradients at and beside Bi and Pu. In our tests it moved some heavy elements' by next to nothing, and Bi's in Bi₂Se₃ by over half.", "The gradients are those of the magnetic state, whose order, uneven filling of the orbitals or slight distortion can give a site a gradient or an asymmetry that the structure's symmetry forbids. Where it makes a site's atoms differ, the largest is given. An NQR line leaves out the hyperfine field of that order, which would split it.", "The remaining notes are on the crystal's structure and ground state.", "A partly filled 5f shell has several states in r²SCAN, and a calculation can end in one that is up to 0.1 eV per atom above the lowest, with another gap and another ranking of the magnetic orders.", "r²SCAN puts the filled 5f levels of plutonium too high and the empty ones too low, so the real gap may be much wider than r²SCAN's.", "r²SCAN+rVV10 can choose the wrong magnetic order, or give one to a crystal that really has none."], "caution": "The crystal's structure or ground state is in some doubt; see the notes after the results.", "structure": {"cell": {"a": 7.026, "b": 12.159, "c": 8.56, "beta": 106.59}, "sites": [["Cs", "4g", 0, 0.1704, 0], ["Bi", "4h", 0, 0.3326, 0.5], ["Pu", "2c", 0, 0, 0.5], ["S", "4i", 0.2545, 0, 0.3158], ["S", "8j", 0.2246, 0.1602, 0.685]], "relaxed_in": "r²SCAN+rVV10", "starting_structure": "a calculated one from the Alexandria database"}, "values": {"sites": {"Cs": {"Vzz_1e21_V_per_m2": -12.5, "asymmetry": 0.15, "isotope": "133Cs", "quadrupole_coupling_size_MHz": 1.04, "highest_NQR_line_MHz": 0.222}, "Bi": {"Vzz_1e21_V_per_m2": -3.78, "asymmetry": 0.6, "Vzz_axis": "at 52° to its shortest bond (to S)", "isotope": "209Bi", "quadrupole_coupling_size_MHz": 38.6, "highest_NQR_line_MHz": 6.24}, "Pu": {"Vzz_1e21_V_per_m2": null}, "S1": {"Vzz_1e21_V_per_m2": -5.37, "asymmetry": 0.19, "isotope": "33S", "quadrupole_coupling_size_MHz": 9.02, "highest_NQR_line_MHz": 4.54}, "S2": {"Vzz_1e21_V_per_m2": -5.84, "asymmetry": 0.21, "isotope": "33S", "quadrupole_coupling_size_MHz": 9.79, "highest_NQR_line_MHz": 4.93}}}, "ground_state": {"method": "r²SCAN+rVV10", "program": "dft", "energy_above_hull_meV_per_atom": 2, "magnetic_order": "antiferromagnetic"}, "notes_on_the_results": {"notes": ["In 10²¹ V/m², Vzz comes out as −2.76 (asymmetry 0.07) at Pu. That isn't given as a value, since the f shell may be partly filled, and this calculation can't be relied on for which of its orbitals are filled.", "By Löwdin's projections, Bi's p orbital along the axis of Vzz holds 0.71 electrons, and the two across it 0.70 each on average. These counts move charge from anions to cations, so they compare only between sites with like neighbours, and to about 0.03 electron. In our tests an imbalance of under 0.2 electron followed the gradient poorly.", "The remaining notes are on the crystal's structure and ground state.", "The ground state's moments on plutonium are the spins alone, without the orbital moments that spin–orbit coupling brings. The real moments on plutonium, and their order, may be quite different, or they may vanish.", "The spins lie 7.0 Å or more apart and hardly couple, so they would be paramagnetic at all but the lowest temperatures."]}, "run_times": {"this_property": ["r²SCAN+rVV10 single point with electric field gradients (22 atoms, 72 k-points, spin-polarised, 800 eV cutoff): 12 min on 16 vCPUs (Intel Xeon).", "r²SCAN+rVV10 single point (22 atoms, 72 k-points, spin-polarised): 3.1 min on 16 vCPUs (Intel Xeon).", "Together these used 4.0 vCPU-hours."]}}